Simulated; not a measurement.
{"step": "CH3CH2I* → CH3CHI* + H*", "covered_by": "F*, 12 in the cell, or 10.7 a nm²", "face": "Mo(110)", "about": "Part of a network of reactions for the thermal atomic layer deposition of Mo on itself. The slab was cut from the crystal at rev-vdW-DF2's lattice (a = 3.149 Å), and is 6.7 Å thick, with its lowest 50% of atoms held. In rev-vdW-DF2's tests of this slab with Cl, CO and an adatom, a finer k-mesh than the energies' moved an energy of adsorption by up to 0.03 eV (1.5%), a wider cell (where the site was the same) by 0.02 eV (0.8%), and more held layers by 0.02 eV (0.9%), where the percentages are of those energies' mean size. ", "method": "Plane-wave PAW DFT in our DFT code. rev-vdW-DF2 made the structures and vibrations, from starts that learned potentials proposed, and r²SCAN+rVV10, optB88-vdW and RPBE are single points on those structures. optB88-vdW is close kin to rev-vdW-DF2, so their agreement shows little. RPBE has no dispersion, so it binds large fragments too weakly, to the slab and to each other. A star marks what is adsorbed. Energies are electronic, with no zero-point energy unless they say so. PET-MAD ran with D3 dispersion. The slab is Mo64, with its lowest 32 atoms held, in a cell of 1.12 nm² by 25 Å, with a dipole correction. Its k-mesh is 2×2 shifted for structures and 3×3 for energies, which are extrapolated from a Gaussian smearing of 0.2 eV. Each energy had a search for lower electronic states. rev-vdW-DF2's also tested for a magnet, and the other methods have spin only where it found one. In a bond or a structure the slab's atoms are marked (s) and the layer's (l), and z is from the slab's highest atom under the layer alone. Atoms count as bonded within 1.22 times the sum of their covalent radii plus 0.1 Å, and hollows of different stacking aren't told apart. Wavenumbers are with the slab held still, so by the reduced mass the stretch of a bond to one of its atoms is too low, by up to about half where that atom is much the lighter. The layer is held still too, so the stretch of a heavy atom's bond to one of its light atoms can be several times too low. The layer's copies are spectators, and whatever the equation names is added to them. Every structure has that same count, which stay whole on the slab but are arranged anew, and its energy is taken against the layer alone, as its own search arranged it, which needn't be the lowest way. What is added can squeeze the spectators into the rest of a small cell, which can cost more than on a wide face at this coverage. Only a metal atom that is added, bare or in a complex, may bond to spectators, and not if one of its ligands is their like. Any other bond to one counts as another species, and so as another step. Whether such a layer would form, or last at a process's temperature, isn't tested here. Each reactant and product is at its lowest found, in a cell of its own with the whole layer.", "the_layer_alone_in_rev-vdW-DF2": {"copies_by_their_bonds": {"F to 3 Mo": 8, "F to 2 Mo": 4}}, "search": "The learned potential PET-MAD began 18 scans and 40 guesses with the bonds half made, tried tops in 80 further arrangements of the spectators, and refined the lowest. DFT tried 2 of its lowest paths, and a lower one may exist. Moves between sites, of the spectators too, are taken to be faster than the step.", "known_errors": ["Against 15 barriers of small molecules on Ru, Rh, Ir and NiAl, derived from measurements (three are those of functionals that match molecular beams, one of them RPBE), the mean absolute error was 0.41 eV (46% of the mean size) in rev-vdW-DF2, 0.50 (55%) in r²SCAN+rVV10, 0.35 (39%) in optB88-vdW and 0.16 (18%) in RPBE. On average rev-vdW-DF2 put the 7 from the gas 0.56 eV (77%) too low, the 5 splittings on the surface 0.29 eV (31%) too low and the 3 recombinations 0.28 eV (22%) too high. In rev-vdW-DF2, 29 differences between them of over 0.2 eV (0.87 on average) were 58% off, and 86% had the right sign. So rev-vdW-DF2 missed our pass mark (0.2 eV and 25%, with differences under 50% off and 85% right in sign). RPBE met it. Trends between faces are barely tested. No measured case had a halogen, a precursor or a large ligand, or was on Mo or a silicide.", "That check is of clean faces. Among spectators only two values were checked, water's binding among O on Ru and CO's barrier to burning among O on Rh (with 0.44 of a layer, against the measured 0.5), and the mean absolute error was 0.18 eV (20% of the mean size) in rev-vdW-DF2, 0.33 (37%) in r²SCAN+rVV10, 0.18 (21%) in optB88-vdW and 0.27 (30%) in RPBE. These are too few for a pass.", "A lower arrangement may exist. A fragment that is no step's reactant has seldom had such a start.", "Of 161 random states and tops on covered faces, a search twice as long from another seed found one lower by over 0.1 eV for 29 (18%), by 1.12 eV at most, and only a higher one for 25. It found one for 1 of the 2 that had none.", "In 14 random cases with no spin in the narrower cells, VASP's r²SCAN+rVV10 gave the saddles' heights over their two ends within 0.008 eV of this program's on average (1.0% of their mean size), and 0.04 eV at worst."], "outcome": "The top is a saddle that was converged on DFT's forces, with a negative curvature along its mode. DFT relaxations from its two sides gave the structures before and after it. Those could stop at 0.05 eV/Å, so either may be a shelf and no true minimum.", "top_above_the_reactants_eV": {"covered": {"rev-vdW-DF2": 1.21, "r²SCAN+rVV10": 1.22, "optB88-vdW": 1.28, "RPBE": 1.62, "range": "0.41 eV, 31% of their mean size (0.07 eV without RPBE)"}}, "top_above_the_free_molecule_eV": {"covered": {"rev-vdW-DF2": 0.21, "r²SCAN+rVV10": 0.1, "optB88-vdW": 0.22, "signs": "agree"}}, "top_above_the_products_eV": {"covered": {"rev-vdW-DF2": 1.11, "r²SCAN+rVV10": 1.2, "optB88-vdW": 1.07, "RPBE": 1.1, "range": "0.13 eV, 12% of their mean size (0.13 eV without RPBE)"}}, "reaction_energy_eV": {"covered": {"rev-vdW-DF2": 0.1, "r²SCAN+rVV10": 0.02, "optB88-vdW": 0.21, "RPBE": 0.53, "range": "0.51 eV, 237% of their mean size (0.19 eV without RPBE)", "signs": "too near zero to tell"}}, "rates": {"about": "By transition-state theory, at kT/h over the highest in free energy of the top and the two sides, with no tunnelling, diffusion or count of equivalent paths. Where two fragments meet, a constant is per site, and is to be multiplied by both coverages. The adsorbate's atoms vibrate harmonically on a rigid slab, with imaginary modes and those under 50 cm⁻¹ raised to that, which understates the entropy of what is loosely bound. They leave out the layer's own vibrations and the entropy of its arrangements.", "°C": [200, 300, 400], "forward": {"rev-vdW-DF2_zero_point_change_to_the_top_eV": -0.15, "rev-vdW-DF2_prefactor_over_the_top_at_300_°C_per_s": "7.6e+11", "log10_rate_constant_per_s": {"rev-vdW-DF2": [0.5, 2.5, 3.9], "r²SCAN+rVV10": [0.4, 2.4, 3.9], "optB88-vdW": [-0.3, 1.9, 3.4], "RPBE": [-3.9, -1.1, 0.9], "range": [4.4, 3.6, 3.0], "range_without_RPBE": [0.8, 0.6, 0.5]}}, "backward": {"rev-vdW-DF2_zero_point_change_to_the_top_eV": -0.02, "rev-vdW-DF2_prefactor_over_the_top_at_300_°C_per_s": "1.0e+13", "log10_rate_constant_per_s": {"rev-vdW-DF2": [1.3, 3.4, 4.9], "r²SCAN+rVV10": [0.4, 2.6, 4.2], "optB88-vdW": [1.7, 3.8, 5.2], "RPBE": [1.5, 3.5, 5.0], "range": [1.3, 1.2, 1.0], "range_without_RPBE": [1.3, 1.2, 1.0]}}, "from_the_gas": {"about": "Of an ideal gas that is trapped at every collision, and then either leaves or takes this step, on 15 sites a nm². It assumes a free way to where the path begins, which may be a ready hole in the layer, so the real chance may be orders of magnitude lower.", "collisions_per_site_and_s_at_10_Pa": [6500.0, 5900.0, 5400.0], "log10_chance_per_collision_if_the_way_in_is_free": {"rev-vdW-DF2": [-5.8, -5.5, -5.2], "r²SCAN+rVV10": [-4.6, -4.5, -4.4], "optB88-vdW": [-5.9, -5.6, -5.3], "RPBE": [-20.2, -17.4, -15.4], "range": [15.6, 12.9, 11.0], "range_without_RPBE": [1.3, 1.1, 0.9]}}}, "in_rev-vdW-DF2": {"apart": {"CH3CH2I*": "I to 3 Mo", "CH3CHI*": "C to 2 Mo; I to 3 Mo", "H*": "H to 3 Mo"}, "along_the_path": {"before": {"eV_against_the_top_on_the_structures_mesh": -1.15, "parting_C5–H6_Å": 1.1, "bonded": "I to 2 Mo"}, "top": {"eV_against_the_top_on_the_structures_mesh": 0.0, "parting_C5–H6_Å": 1.47, "bonded": "C to 1 Mo; H to 2 Mo; I to 2 Mo"}, "after": {"eV_against_the_top_on_the_structures_mesh": -0.38, "parting_C5–H6_Å": 2.36, "bonded": "C to 1 Mo; H to 3 Mo; I to 3 Mo"}}, "at_the_top": {"bonds_to_the_slab_Å": {"C5–Mo(s)": [2.4], "H6–Mo(s)": [1.85, 2.03], "I8–Mo(s)": [2.91, 3.27]}, "own_bonds_Å": {"C1–H2": 1.1, "C1–H3": 1.1, "C1–H4": 1.1, "C1–C5": 1.52, "C5–H7": 1.09, "C5–I8": 2.21}, "bader_charge_e": -0.14, "bader_charges_e": {"C1": 0.03, "H2": 0.02, "H3": 0.05, "H4": 0.04, "C5": -0.35, "H6": -0.16, "H7": 0.1, "I8": 0.13}, "work_function_eV": {"the_layer_alone": 5.59, "with_it": 4.93}, "wavenumbers_cm-1": "716i 50 74 91 119 226 260 272 324 446 700 930 987 1021 1062 1209 1361 1430 1439 1534 2940 3000 3038 3059", "to_the_nearest_spectators_Å": ["H7–F(l) 2.28", "H4–F(l) 2.31", "H3–F(l) 2.38"], "structure_Å": "C1 0.00 0.00 3.35; H2 0.24 0.30 4.38; H3 -1.08 0.17 3.21; H4 0.20 -1.07 3.24; C5 0.77 0.85 2.35; H6 -0.05 0.38 1.23; H7 0.60 1.92 2.53; I8 2.92 0.64 2.80; Mo(s) 1.25 0.87 0.00; Mo(s) -1.47 0.89 -0.12; Mo(s) 4.04 0.89 0.13; F(l) -1.05 3.05 1.44; F(l) 0.62 -2.35 1.36; F(l) -2.67 0.90 1.60"}}, "notes": ["The clean face's top is no saddle."], "doubts": ["The barrier to getting through the layer from the gas has no estimate here, and may be what limits this step.", "Some of these results are doubtful; see the notes after them."], "notes_on_the_results": {"doubts": ["In rev-vdW-DF2 2 of 3 starts of CH3CHI* didn't stay as they were. The lowest of those became CH3CH* + I*, 1.29 eV below the given state, which may be short-lived."]}, "run_times": ["a search for a fragment's layers with the learned potential PET-MAD (90 atoms): 5,253 s on 16 vCPUs (AMD EPYC).", "anneals by molecular dynamics, and relaxations with a learned potential, and not DFT (76 atoms): 202 s on one shared H100.", "relaxations with a learned potential, and not DFT (76 atoms): 2 s on one shared H100.", "rev-vdW-DF2 relaxation of a slab in our DFT code, 5 runs (76 atoms): 44 to 75 s each on 16 vCPUs (AMD EPYC).", "rev-vdW-DF2 single point on a slab in our DFT code, with a search for lower electronic states, 4 runs (76 to 84 atoms): 30 to 388 s each on 16 vCPUs (AMD EPYC).", "a search for a fragment's poses with the learned potential PET-MAD (72 atoms): 280 s on 16 vCPUs (AMD EPYC).", "a search for a step's saddles with the learned potential PET-MAD, 2 runs (72 to 84 atoms): 2,019 to 2,704 s each on 16 vCPUs (AMD EPYC).", "a search for a fragment's poses among spectators with the learned potential PET-MAD (84 atoms): 322 s on 16 vCPUs (AMD EPYC).", "rev-vdW-DF2 search for a saddle and its ends in our DFT code, with the learned potential PET-MAD choosing the steps (84 atoms): 1,366 s on 16 vCPUs (AMD EPYC).", "r²SCAN+rVV10 single point on a slab in our DFT code, with a search for lower electronic states, 2 runs (76 to 84 atoms): 131 to 343 s each on 16 vCPUs (AMD EPYC, Intel Xeon).", "optB88-vdW single point on a slab in our DFT code, with a search for lower electronic states, 2 runs (76 to 84 atoms): 52 to 188 s each on 16 vCPUs (AMD EPYC, Intel Xeon).", "RPBE single point on a slab in our DFT code, with a search for lower electronic states, 2 runs (76 to 84 atoms): 64 to 101 s each on 16 vCPUs (AMD EPYC, Intel Xeon).", "rev-vdW-DF2 force constants of an adsorbate by finite differences in our DFT code, 2 runs (84 atoms): 720 to 1,569 s each on 16 vCPUs (Intel Xeon)."]}